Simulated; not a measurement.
{"formula": "As2S3", "space_group": "P2_1/c", "property": "relaxed structure and ground state", "method": {"name": "optB86b-vdW", "program": "VASP 6.6.1", "in_general": "The crystal is relaxed with density functional theory in VASP, a plane-wave PAW code, using optB86b-vdW, a nonlocal van der Waals functional, with spin. DFT starts from a learned potential's guess (PET-MAD or PET-OMat) where that lies near the starting structure, and from the starting structure too where the guess goes far. A few collinear magnetic orders are tried wherever a moment survives, and the relaxation keeps the starting symmetry unless such an order lowers it. All this is at 0 K, for perfectly ordered crystals, without zero-point energy, spin–orbit coupling or a Hubbard U. VASP gives the energies, forces and stresses, and our own optimiser moves the atoms and the cell, with the stress corrected for the finite cutoff."}, "values": {"volume_Å3_per_atom": 22.86, "density_g_per_cm3": 3.57, "formation_energy_eV_per_atom": -0.163, "band_gap_eV": 1.6, "least_direct_gap_eV": 1.87, "magnetic_order": "none"}, "structure": {"cell": {"a": 4.135, "b": 9.545, "c": 12.271, "beta": 109.26}, "sites": [["As", "4e", 0.1087, 0.3086, 0.2367], ["As", "4e", 0.3826, 0.1774, 0.0127], ["S", "4e", 0.0691, 0.7043, 0.121], ["S", "4e", 0.1625, 0.0977, 0.1534], ["S", "4e", 0.3925, 0.6184, 0.8997]], "relaxed_in": "optB86b-vdW", "starting_structure": "a measured one from the Crystallography Open Database", "before_relaxation": {"space_group": "P2_1/c", "cell": {"a": 4.256, "b": 9.577, "c": 12.191, "beta": 109.75}, "sites": [["As", "4e", 0.098, 0.3083, 0.2353], ["As", "4e", 0.374, 0.1788, 0.0132], ["S", "4e", 0.0634, 0.7065, 0.1223], ["S", "4e", 0.1627, 0.1028, 0.1526], ["S", "4e", 0.3934, 0.6213, 0.9015]]}}, "measured": ["Measured at an unlisted temperature: a = 4.256 Å, b = 9.577 Å, c = 12.191 Å and β = 109.75° (Mullen and Nowacki, Zeitschrift für Kristallographie 136, 48, 1972; COD 9008211). The relaxed volume is 2.2% smaller. In the measured cell, the relaxed fractional coordinates put every atom within 0.05 Å of its measured place."], "notes_on_the_results": {"notes": ["Relaxed As₂S₃: space group P2_1/c, 20 atoms in the primitive cell, 22.86 Å³ per atom, 3.57 g/cm³", "Neighbours: As1 has 3 S (2 at 2.30 and 1 at 2.33 Å) [AsS₃ trigonal pyramid]. As2 has 3 S (1 at 2.27 and 2 at 2.33 Å) [AsS₃ trigonal pyramid]. S1 has 2 As at 2.33 Å (87° apart). S2 has 2 As at 2.30 and 2.33 Å (99° apart). S3 has 2 As at 2.27 and 2.30 Å (102° apart).", "The strongest bonds, judged by their lengths, form layers, and the shortest contact between those is S–S at 3.24 Å.", "DFT ends in this structure both from the starting structure and from a learned potential's guess.", "Formation energy: −0.163 eV per atom, from grey As (space group R-3m) and orthorhombic S₈ (space group Fddd).", "Magnetism: no moments survive from a start with parallel spins.", "Band gap (optB86b-vdW): 1.60 eV, indirect, from the zone-boundary point k = (0.5, 0, 0) to a point near k = (0.08, 0.29, −0.34). The least direct gap is 1.87 eV, at Γ. Here k is in the reciprocal axes of the conventional cell."]}, "run_times": {"this_calculation": ["VASP, optB86b-vdW single point, 2 runs (20 atoms, spin-polarised, light settings): 80 s (8 k-points) and 98 s (12 k-points) on 32 vCPUs (AMD EPYC).", "The learned potential PET-OMat, finite-difference Hessian to precondition DFT's relaxation, 4 runs (20 atoms): 9 to 11 s each on 4 vCPUs (AMD EPYC), summing to 40 s.", "VASP, optB86b-vdW relaxation, 4 runs (20 atoms): from 2.2 min (12 k-points, 3 steps) to 6.3 min (48 k-points, 3 steps) on 32 vCPUs, summing to 18 min.", "VASP, optB86b-vdW single point with band energies (20 atoms, 20 k-points, bands at 170 k-points): 6.6 min on 32 vCPUs (AMD EPYC).", "Together these used 15 vCPU-hours."]}}